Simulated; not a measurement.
{"formula": "CaInTaO5", "space_group": "C2/c", "property": "relaxed structure and formation energy", "method": {"name": "r²SCAN", "program": "dft", "known_error": "On oxides and halides in our tests, it missed measured formation enthalpies by 0.07 eV per atom and volumes by 1% on average. Its competing phases and elements may have used any of our builds. Put on one zero, their energies agreed within 0.13 meV per atom in nine of ten, but about one magnetic run in fifty ended in another state."}, "notes": ["The values with spin–orbit coupling rest on a further run, with no atom moved. All the others leave it out.", "The hull is built from a list of measured and predicted phases of these elements, in the same method. Most of those were relaxed by a learned potential and then loosely by DFT, which in a few left the potential's cell as it was.", "In our tests the cohesive energies of 22 transition metals missed by 0.4 eV per atom on average, and a compound carries its elements' errors in proportion.", "A label such as O1 counts that element's sites, in the structure's order.", "The formation energy is relative to fcc Ca, tetragonal In, bcc Ta and O₂ molecules.", "Our list of phases has no other structure of this formula, so none was compared.", "In a wide-gap oxide of Ti, V, Nb, Ta, Mo or W, the gap in r²SCAN is typically 0 to 15% below the measured edge of absorption, by our tests."], "caution": "Some of these results are doubtful; see the notes after them.", "structure": {"cell": {"a": 7.721, "b": 9.151, "c": 7.776, "beta": 118.78}, "sites": [["Ca", "4e", 0, 0.3053, 0.25], ["In", "4e", 0, 0.6631, 0.25], ["Ta", "4a", 0, 0, 0], ["O", "4e", 0, 0.0415, 0.25], ["O", "8f", 0.0147, 0.2172, 0.5367], ["O", "8f", 0.2091, 0.4977, 0.8631]], "relaxed_in": "r²SCAN", "before_relaxation": {"source": "a calculated one from the Open Quantum Materials Database", "space_group": "C2/c", "cell": {"a": 6.817, "b": 9.51, "c": 7.592, "beta": 113.53}, "sites": [["Ca", "4e", 0, 0.3246, 0.25], ["In", "4e", 0, 0.6873, 0.25], ["Ta", "4a", 0, 0, 0], ["O", "4e", 0, 0.0662, 0.25], ["O", "8f", 0.1154, 0.1938, 0.5915], ["O", "8f", 0.1975, 0.4527, 0.9375]]}}, "values": {"formation_energy_eV_per_atom": -2.74, "energy_above_hull_meV_per_atom": 126, "cohesive_energy_eV_per_atom": 6.07, "band_gap_eV": 3.2, "gap_is_direct": false, "least_direct_gap_eV": 3.45, "density_g_per_cm3": 5.74, "volume_Å3_per_atom": 15.05, "magnetic_order": "none", "formation_energy_with_spin_orbit_eV_per_atom": -2.738, "band_gap_with_spin_orbit_eV": 3.2, "least_direct_gap_with_spin_orbit_eV": 3.45, "dimensions_of_bonding": 3, "is_polar": false, "nearest_neighbours_Å": {"Ta–O": 1.97, "In–O": 2.04, "Ca–O": 2.29}, "neighbours": {"Ca": "7 O (5 at 2.29 to 2.41 and 2 at 3.29 Å) and 1 In at 3.27 Å [4 more O at 3.93 to 3.94 Å]", "In": "4 O at 2.04 Å [InO₄ tetrahedron, angles 88 to 115°]", "Ta": "6 O (2 at 1.97, 2 at 1.98 and 2 at 2.00 Å) [TaO₆ octahedron, angles 86 to 94°]", "O1": "2 Ta at 1.98 Å (158° apart) and 1 Ca at 2.41 Å", "O2": "1 Ta at 2.00 Å, 1 In at 2.04 Å (Ta–O–In 129°) and 2 Ca at 2.32 and 3.29 Å", "O3": "1 Ta at 1.97 Å, 1 In at 2.04 Å (Ta–O–In 134°) and 1 Ca at 2.29 Å"}, "shortest_distances_of_other_pairs_Å": {"Ca–Ta": 3.4, "In–Ta": 3.64, "Ta–Ta": 3.89}, "lowest_mixture_of_other_formulas": [{"formula": "Ca2Ta2O7", "space_group": "P2_1", "share_of_atoms": 0.688, "formation_energy_eV_per_atom": -3.328, "structure_is_by_analogy": true}, {"formula": "In2O3", "space_group": "Ia-3", "share_of_atoms": 0.312, "formation_energy_eV_per_atom": -1.851, "structure_is_from": "the Materials Project"}], "energy_above_that_mixture_meV_per_atom": 126}, "notes_on_the_results": {"notes": ["DFT reaches this structure both by itself and after a learned potential has taken the relaxation's first steps. No distortion of lower symmetry was looked for, except any that an order of spins or orbitals brings, so the crystal may be unstable against one.", "The crystal's relaxation moved far from the starting structure.", "Through its 7 O, Ca shares edges with 2 Ca, 1 In and 4 Ta, and corners with 4 In. Through its 4 O, In shares an edge with 1 Ca, and corners with 4 Ca and 4 Ta. Through its 6 O, Ta shares edges with 4 Ca, and corners with 4 In and 2 Ta (Ta–O–Ta 158°).", "No moments survive from a start with parallel spins.", "The band gap is indirect, from a point near k = (0.52, 0.07, −0.04) to Γ. The least direct gap lies at Γ. Here k is in the reciprocal axes of the conventional cell."]}, "run_times": {"relaxation_and_ground_state": ["The learned potential PET-MAD, first guess at the structure, which DFT may not use (16 atoms): 11 s on 4 vCPUs (AMD EPYC).", "r²SCAN single point, 3 runs (16 atoms): from 7 s (30 k-points) to 14 s (45 k-points, spin-polarised) on 4 vCPUs (AMD EPYC), summing to 35 s.", "r²SCAN single point (16 atoms, 160 k-points): 9 s on 16 vCPUs (AMD EPYC).", "r²SCAN relaxation (16 atoms, 36 k-points, 6 steps): 7 s on 16 vCPUs (AMD EPYC).", "r²SCAN relaxation, 2 runs (16 atoms, 30 k-points): 12 s (2 steps) and 19 s (9 steps) on 4 vCPUs (AMD EPYC).", "r²SCAN single point with band energies (16 atoms, 36 k-points, bands at 107 k-points): 10 s on 16 vCPUs (AMD EPYC).", "r²SCAN single point with band energies (16 atoms, 36 k-points, bands at 22 k-points): 11 s on 4 vCPUs (AMD EPYC).", "r²SCAN+SOC single point with band energies (16 atoms, 30 k-points, bands at 12 k-points): 15 s on 16 vCPUs (AMD EPYC).", "Together these used 17 vCPU-minutes."]}}